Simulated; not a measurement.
{"material": "amorphous SiO₂/largely crystalline HfO₂ with an oxide layer of 75% Ba and 25% Y", "family": "dipole layers between amorphous silica and largely crystalline hafnia", "design": {"dopant": "Ba", "codopant": "Y", "share": 25}, "added_cations_1e14_per_cm2": {"Ba": 5.44, "Y": 1.81}, "method": "Learned potentials made this structure. NEP89 quenched the two films, and PET-MAD relaxed them, and then, with every mass set to 25 u, melted the middle of the stack at 5000 K, held it at 3200 K for 4.5 ps, cooled it to 1400 K in 9 ps and then to 100 K, and relaxed it. r²SCAN at 500 eV (PAW, Γ point, dipole correction) then relaxed it for up to 12 steps, towards 0.12 eV/Å. Atoms tagged 0 stayed where the potentials put them, and those tagged 2 moved as one body. The undoped stacks' and crystalline oxides' values were calculated beforehand in the DFT code, with the same PAW files. A threshold shift is the vacuum step of a blank, which is the same stack with a layer of HfO₂, less this stack's.", "check_against_measurements": "This method missed its check: for six elements, differences between mean shifts were 0.32 V off, where 0.25 was allowed and predicting no change gives 0.44. That supports a large change's direction, and not its size. The other quantities are unchecked. No measured shift was compared for Ba. Measured with Y alone, in other stacks: −0.14 V for 0.1 nm of its oxide, and −0.22 V for 0.7 nm (Zheng et al., IEEE Transactions on Electron Devices, 2022).", "limits": "There is no silicon channel, gate metal or fixed charge, and the layer was put at the interface by hand. The potentials have no explicit long-range electrostatics. PET-MAD's energies favour large dipoles more than r²SCAN's do, so it probably exaggerates differences between layers. The slab's free faces can set its gap. The melt's height is fixed by an assumed volume for each oxide, which the added thickness mostly repeats.", "note": "This is one small glass. Its step scatters from glass to glass by 0.6 to 1.2 V, depending on the layer, so only the mean of many is a prediction. A state's shares are as the DFT code divides it among the atoms, and another division would give other shares.", "zero_of_the_shifts": "The blank only adds HfO₂ to HfO₂, which should shift nothing, yet its vacuum step lies 0.26 ± 0.05 V from that of the stack with no layer, for an unknown cause. So the zero of these shifts is unsure by about that much, and those from the blank were mostly more negative than the measured ones.", "threshold_shift_of_all_cells_V": {"mean": -1.22, "standard_error": 0.086, "cells": 128, "mean_from_the_stack_with_no_layer": -0.955}, "r2SCAN": {"vacuum_step_hafnia_less_silica_eV": 0.54, "slab_gap_eV": 3.424, "highest_filled_state_shares": {"O": 0.92, "Si": 0.0, "Hf": 0.04, "Ba": 0.04, "Y": 0.01}, "lowest_empty_state_shares": {"O": 0.7, "Si": 0.26, "Hf": 0.0, "Ba": 0.04, "Y": 0.0}, "threshold_shift_V": -1.962, "largest_force_left_eV_per_angstrom": 0.14, "dopants": {"Ba": {"effective_coordination_number": 5.02, "oxygen_bond_angstrom": 2.671, "share_of_its_oxygens_on_Si": 0.38, "share_of_its_oxygens_on_Hf": 0.62}, "Y": {"effective_coordination_number": 6.1, "oxygen_bond_angstrom": 2.312, "share_of_its_oxygens_on_Si": 0.31, "share_of_its_oxygens_on_Hf": 0.69}}, "Si_O_Si_bridges": 45, "oxygens_on_one_Si": 6, "O_O_bonds": 0}, "structure_from_the_learned_potentials": {"cell_angstrom": [10.5, 10.5, 30.0], "elements": "O O Si O O O O O O Si Si O Si Si Si O O O Si O O O Si O O O Si Si O O Si O O O Si O Si O O Si O O O O O Si O Si O Si Si O O Si Si Si O O O O O Si O O O O Si Si O O O O Hf Hf O Hf O O Hf O Hf O O Hf Hf O Hf O Hf O O O O O O Hf O O O O O Hf O Hf O O Hf Hf O O Hf O O O O O O O O O Hf O O O O Hf O O Hf Hf Hf O O Hf O Hf Hf O O O O O Hf O O Ba Ba O Y Ba O O O Ba O O O Ba Y O Ba", "tags": "10000100011111010100010000011110100100011101110110011100100100010010101011121212111122212122221111112211112121212221212212112212111122222222112211111111111111111", "positions_angstrom": [[5.363, 4.433, 10.383], [2.27, 1.735, 8.595], [4.449, 5.534, 6.397], [8.019, 7.15, 5.404], [8.524, 3.012, 6.629], [10.38, 4.74, 10.776], [5.318, 6.712, 5.656], [0.569, 9.319, 8.845], [6.514, 10.289, 7.895], [3.337, 0.905, 9.501], [1.308, 7.38, 12.546], [5.879, 8.918, 10.055], [1.68, 1.824, 11.855], [3.178, 9.911, 13.092], [6.81, 8.898, 8.712], [8.214, 1.606, 13.386], [5.598, 1.404, 6.032], [8.341, 9.013, 9.336], [6.651, 0.181, 6.297], [6.735, 7.722, 7.602], [9.37, 0.597, 8.048], [3.747, 10.025, 14.588], [8.494, 4.187, 7.742], [1.124, 5.967, 8.52], [9.398, 8.479, 7.095], [2.342, 7.92, 7.373], [1.857, 1.486, 7.007], [9.795, 3.256, 10.349], [6.076, 2.708, 12.27], [1.9, 0.549, 12.882], [7.475, 1.864, 12.01], [7.057, 4.287, 8.442], [4.937, 0.89, 9.778], [2.818, 5.676, 6.303], [5.484, 4.293, 8.787], [1.818, 3.234, 12.689], [4.62, 2.615, 6.53], [8.17, 0.663, 5.86], [8.886, 5.684, 7.325], [6.589, 5.655, 14.362], [0.069, 7.733, 13.463], [8.16, 5.763, 14.788], [1.88, 10.378, 6.775], [1.9, 5.875, 13.081], [0.307, 2.088, 10.972], [1.069, 5.713, 10.127], [4.791, 5.529, 7.992], [2.58, 4.632, 12.262], [4.453, 10.078, 12.044], [1.972, 9.331, 8.008], [1.638, 6.504, 7.053], [8.362, 2.82, 10.995], [2.92, 1.605, 10.898], [5.568, 4.229, 11.97], [9.27, 1.555, 6.725], [6.573, 7.714, 5.982], [0.984, 7.114, 10.954], [0.367, 1.914, 6.448], [4.869, 4.063, 5.797], [6.934, 0.415, 11.429], [4.868, 2.918, 8.131], [9.285, 6.987, 6.443], [3.149, 9.836, 9.0], [6.561, 5.256, 12.719], [9.59, 3.572, 8.77], [6.321, 9.27, 5.51], [5.525, 10.319, 10.841], [9.541, 9.507, 8.351], [2.511, 8.464, 12.72], [3.066, 2.214, 6.21], [2.418, 4.944, 10.668], [0.346, 6.641, 6.052], [4.564, 10.385, 19.967], [8.46, 10.185, 20.51], [7.761, 5.89, 18.865], [3.069, 0.763, 23.058], [6.508, 7.76, 17.565], [8.319, 9.855, 22.58], [4.655, 3.789, 20.647], [6.568, 7.45, 24.593], [7.64, 9.396, 17.551], [10.155, 0.667, 20.925], [9.125, 3.045, 16.311], [5.822, 6.698, 19.223], [10.069, 6.011, 23.07], [3.065, 4.637, 24.543], [8.322, 3.346, 24.166], [6.233, 2.705, 17.235], [4.82, 8.598, 24.164], [1.706, 4.745, 18.406], [1.32, 7.127, 22.777], [4.818, 1.881, 22.773], [4.819, 7.129, 22.775], [3.067, 9.887, 24.526], [8.339, 3.33, 18.819], [8.17, 4.551, 20.439], [9.896, 5.899, 20.731], [2.939, 0.644, 20.956], [5.903, 10.425, 18.292], [5.156, 4.784, 19.035], [10.067, 7.449, 24.592], [3.069, 6.01, 23.07], [3.183, 5.825, 20.909], [1.41, 5.06, 20.33], [4.642, 8.255, 19.881], [2.563, 8.192, 16.633], [6.568, 6.013, 23.067], [9.577, 7.036, 18.807], [10.073, 2.196, 24.586], [8.281, 8.457, 19.62], [8.319, 8.601, 24.164], [6.978, 9.69, 15.682], [8.324, 4.605, 22.587], [1.323, 1.881, 22.768], [1.314, 9.852, 22.579], [6.626, 0.43, 20.835], [6.571, 9.893, 24.536], [1.126, 1.757, 18.292], [4.824, 9.854, 22.58], [10.074, 4.639, 24.544], [1.317, 1.792, 20.275], [3.069, 2.193, 24.593], [6.67, 3.173, 20.721], [2.669, 3.3, 20.568], [4.815, 4.603, 22.587], [4.818, 3.346, 24.168], [6.583, 5.874, 21.003], [6.57, 4.64, 24.538], [6.756, 1.918, 18.966], [2.906, 7.897, 18.66], [0.15, 3.512, 17.663], [4.763, 1.969, 19.562], [8.318, 7.13, 22.775], [10.071, 0.762, 23.06], [6.569, 2.199, 24.589], [1.319, 8.596, 24.164], [6.569, 0.764, 23.061], [3.072, 7.447, 24.596], [10.068, 9.891, 24.535], [8.32, 1.88, 22.773], [9.466, 8.379, 17.228], [9.795, 5.464, 17.52], [1.322, 3.345, 24.166], [1.319, 4.601, 22.584], [4.111, 4.415, 12.661], [8.121, 8.498, 13.73], [9.846, 3.633, 14.109], [8.369, 0.524, 18.659], [4.902, 8.259, 16.074], [6.109, 1.554, 15.075], [4.265, 6.727, 17.713], [1.204, 3.776, 15.974], [5.863, 7.116, 14.489], [3.757, 4.104, 17.048], [0.086, 3.429, 20.149], [1.07, 7.27, 19.192], [5.928, 4.52, 15.292], [1.569, 0.003, 16.551], [7.666, 4.478, 16.989], [3.059, 9.88, 18.615], [0.815, 6.528, 15.813]]}, "structure_after_r2SCAN": {"cell_angstrom": [10.5, 10.5, 30.0], "elements": "O O Si O O O O O O Si Si O Si Si Si O O O Si O O O Si O O O Si Si O O Si O O O Si O Si O O Si O O O O O Si O Si O Si Si O O Si Si Si O O O O O Si O O O O Si Si O O O O Hf Hf O Hf O O Hf O Hf O O Hf Hf O Hf O Hf O O O O O O Hf O O O O O Hf O Hf O O Hf Hf O O Hf O O O O O O O O O Hf O O O O Hf O O Hf Hf Hf O O Hf O Hf Hf O O O O O Hf O O Ba Ba O Y Ba O O O Ba O O O Ba Y O Ba", "tags": "10000100011111010100010000011110100100011101110110011100100100010010101011121212111122212122221111112211112121212221212212112212111122222222112211111111111111111", "positions_angstrom": [[5.292, 4.442, 10.353], [2.27, 1.735, 8.595], [4.449, 5.534, 6.397], [8.019, 7.15, 5.404], [8.524, 3.012, 6.629], [10.318, 4.748, 10.771], [5.318, 6.712, 5.656], [0.569, 9.319, 8.845], [6.514, 10.289, 7.895], [3.318, 0.908, 9.536], [1.271, 7.314, 12.578], [5.869, 8.934, 10.029], [1.576, 1.794, 11.806], [3.073, 9.92, 13.015], [6.81, 8.898, 8.712], [8.224, 1.72, 13.368], [5.598, 1.404, 6.032], [8.342, 9.01, 9.319], [6.651, 0.181, 6.297], [6.735, 7.722, 7.602], [9.37, 0.597, 8.048], [3.678, 10.204, 14.452], [8.494, 4.187, 7.742], [1.124, 5.967, 8.52], [9.398, 8.479, 7.095], [2.342, 7.92, 7.373], [1.857, 1.486, 7.007], [9.759, 3.253, 10.342], [6.105, 2.796, 12.25], [1.749, 0.461, 12.722], [7.467, 1.898, 12.004], [7.057, 4.287, 8.442], [4.918, 0.91, 9.768], [2.818, 5.676, 6.303], [5.484, 4.293, 8.787], [1.624, 3.19, 12.669], [4.62, 2.615, 6.53], [8.17, 0.663, 5.86], [8.886, 5.684, 7.325], [6.144, 5.907, 14.268], [0.031, 7.549, 13.526], [7.721, 5.975, 14.72], [1.88, 10.378, 6.775], [1.92, 5.824, 13.061], [0.255, 2.052, 10.856], [1.038, 5.697, 10.136], [4.791, 5.529, 7.992], [2.478, 4.532, 12.25], [4.317, 10.041, 11.915], [1.972, 9.331, 8.008], [1.638, 6.504, 7.053], [8.317, 2.828, 10.932], [2.881, 1.666, 10.896], [5.447, 4.243, 11.943], [9.27, 1.555, 6.725], [6.573, 7.714, 5.982], [0.963, 7.087, 10.967], [0.367, 1.914, 6.448], [4.869, 4.063, 5.797], [6.867, 0.463, 11.439], [4.868, 2.918, 8.131], [9.285, 6.987, 6.443], [3.149, 9.836, 9.0], [6.219, 5.458, 12.644], [9.59, 3.572, 8.77], [6.321, 9.27, 5.51], [5.49, 10.322, 10.837], [9.541, 9.507, 8.351], [2.436, 8.435, 12.757], [3.066, 2.214, 6.21], [2.348, 4.864, 10.651], [0.346, 6.641, 6.052], [4.315, 10.776, 19.909], [8.256, 10.582, 20.336], [7.516, 6.21, 18.648], [2.81, 1.356, 22.857], [6.273, 8.085, 17.397], [8.059, 10.448, 22.378], [4.524, 4.074, 20.556], [6.308, 8.043, 24.391], [7.247, 9.808, 17.444], [9.892, 1.182, 20.718], [8.808, 3.375, 16.117], [5.603, 7.057, 19.063], [9.809, 6.604, 22.868], [2.805, 5.23, 24.342], [8.062, 3.939, 23.964], [6.004, 2.994, 17.107], [4.56, 9.191, 23.962], [1.353, 5.144, 18.208], [1.06, 7.72, 22.576], [4.558, 2.475, 22.571], [4.56, 7.722, 22.573], [2.807, 10.48, 24.325], [8.166, 3.7, 18.63], [8.028, 4.968, 20.258], [9.63, 6.453, 20.469], [2.726, 1.301, 20.814], [5.596, 10.812, 18.194], [4.883, 5.123, 18.973], [9.808, 8.042, 24.391], [2.809, 6.603, 22.868], [2.668, 6.796, 20.55], [1.089, 5.618, 20.104], [4.596, 8.694, 19.779], [2.432, 8.701, 16.642], [6.308, 6.606, 22.865], [9.25, 7.431, 18.436], [9.813, 2.79, 24.385], [8.067, 8.873, 19.395], [8.059, 9.194, 23.963], [6.628, 10.051, 15.591], [8.064, 5.198, 22.385], [1.063, 2.474, 22.566], [1.055, 10.446, 22.378], [6.437, 0.888, 20.646], [6.312, 10.486, 24.334], [0.92, 2.26, 18.248], [4.565, 10.447, 22.379], [9.814, 5.232, 24.342], [1.064, 2.38, 20.222], [2.809, 2.786, 24.391], [6.524, 3.58, 20.575], [2.45, 3.956, 20.378], [4.555, 5.196, 22.386], [4.559, 3.939, 23.966], [6.395, 6.338, 20.824], [6.31, 5.233, 24.336], [6.586, 2.3, 18.842], [2.72, 8.196, 18.791], [-0.221, 3.868, 17.485], [4.547, 2.377, 19.394], [8.058, 7.723, 22.574], [9.811, 1.355, 22.858], [6.309, 2.792, 24.387], [1.06, 9.19, 23.963], [6.309, 1.357, 22.86], [2.812, 8.04, 24.394], [9.809, 10.484, 24.333], [8.061, 2.474, 22.572], [9.098, 8.83, 16.887], [9.521, 5.847, 17.171], [1.062, 3.938, 23.964], [1.06, 5.194, 22.383], [3.98, 4.15, 12.612], [8.171, 8.501, 14.221], [9.651, 4.04, 13.992], [8.146, 0.911, 18.477], [4.581, 8.622, 15.977], [5.88, 1.841, 14.911], [3.97, 7.076, 17.697], [0.936, 3.966, 15.856], [5.48, 7.374, 14.394], [3.415, 3.882, 17.256], [-0.258, 3.965, 20.119], [0.714, 7.722, 18.727], [5.49, 4.763, 15.193], [0.825, 0.054, 16.942], [7.324, 4.805, 16.783], [2.697, 10.184, 18.827], [1.178, 6.632, 15.941]]}, "run_times": ["melt and quench of 2 cells with the learned potential PET-MAD, 64 runs (161 atoms): 1,936 to 6,638 s each on 4 vCPUs (AMD EPYC, Intel Xeon).", "r²SCAN relaxation, 128 runs (161 atoms): 107 to 960 s each on 16 vCPUs (AMD EPYC, Intel Xeon).", "HSE06 single point, 4 runs (161 atoms): 423 to 945 s each on 16 vCPUs (AMD EPYC, Intel Xeon)."]}